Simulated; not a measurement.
{"property": "how strain changes a hop's barrier", "host": "bcc Mo", "formula": "Mo", "defect": "Pd on a site of Mo paired with a vacancy of Mo", "symbol": "Pd_Mo–v_Mo", "method": "Plane-wave PAW DFT, in a supercell of 128 sites with 4×4×4 k-points, Methfessel–Paxton smearing of 0.2 eV and the defect's own symmetry, at 0 K and without vibrations, dispersion or spin–orbit coupling. The starts are the lowest form and the highest saddle of the lowest path for long-range travel that a search with elastic bands had found in r²SCAN, without strain and with an older build. That path keeps the vacancy within 4.5 Å of the guest. PBEsol relaxed the atoms to 0.005 eV/Å without strain, and to 0.01 at each strain of the series. The saddle, to twice those forces, came from a minimum-mode search on 2×2×2 k-points that tested its curvature and order once but not its ends, and was mostly followed by relaxations across that mode and our own Newton steps along it. r²SCAN and RPBE each moved the atoms again, without strain. Each method has its own lattice and elastic constants, and its cutoff's middle is 390 eV in PBEsol, 450 eV in r²SCAN and 390 eV in RPBE. Each relaxed cell was searched for lower electronic states of that symmetry. A strained one starts from the unstrained structure and magnetic order, so another form may come lower under strain. Dipoles come from the stress less the perfect supercell's, averaged over the defect's own symmetry.", "known_error": "This kind missed its check against measurements. The main methods missed five measured migration volumes, all small and four of them in metals, by 93% of their mean size on average, and one in its sign. PBEsol came within 15% on average of ten activation volumes of diffusion in Cu, Ag, Au and Al, but those are mostly the vacancy's formation. Five interstitials' anisotropies at rest in bcc metals came within 4% on average, though four were measured only as one range. No compound or saddle's anisotropy was checked. The k-mesh suits the barrier and the migration volume, in which its error mostly cancels, but is coarse for each state's own relaxation volume and dipole. ", "definitions": "Strain and stress are positive in tension. The conventional cell's a lies along x and its b in the plane of x and y, and tensors are listed as xx, yy, zz, yz, xz and xy. The elastic dipole is minus the formation energy's slope in the strain, with the atoms' chemical potentials fixed. The relaxation volume is that energy's slope in the pressure, where 1 Å³ is 6.24 meV/GPa. It's the crystal's change of volume at a fixed number of sites. An atom's listed neighbours are only its nearest, and may leave out bonds that are over about a tenth longer. So these volumes and the series leave out the new site that a vacancy's atom may take elsewhere, which its formation volume and enthalpy would include. The barrier is the saddle's energy over the lowest form's, which needn't lie beside it, and leaves out the defect's formation. The migration dipole is the saddle's less the mean over the lowest form's orientations, and a positive migration volume means that pressure raises the barrier. Under biaxial strain the crystal is a film on the named plane with a free face, and under uniaxial stress a bar along the named direction with free sides, both by linear elasticity. Slopes are for the printed orientation under each equivalent plane or direction. The series takes at each sign the one that lowers the energy most, as if the defect could turn, and does so for the form and the saddle separately, so it gives the easiest copy of this hop, which needn't be enough for long-range travel. The barrier's slopes hold only while a strain splits the lowest form's orientations by less than kT.", "notes": [], "host_crystal": {"space_group": "Im-3m", "a_b_c_Å": {"PBEsol": [3.13, 3.13, 3.13], "r²SCAN": [3.151, 3.151, 3.151], "RPBE": [3.175, 3.175, 3.175]}, "volume_per_atom_Å3": {"PBEsol": 15.33, "r²SCAN": 15.64, "RPBE": 16.0}, "bulk_modulus_GPa": {"PBEsol": 280, "r²SCAN": 272, "RPBE": 249}, "elastic_constants_in_PBEsol_GPa": {"C11": 498, "C12": 171, "C44": 106}}, "lowest_form": {"structure_in_PBEsol": {"point_group_within_0.04_Å": "3m", "in_words": "One Pd has 10 Mo at 2.70 to 2.96 Å, and lies 0.18 Å from a site of Mo, which in the perfect crystal has 8 neighbours at a mean 2.71 Å. A site of Mo, which in the perfect crystal has 8 neighbours at a mean 2.71 Å, is empty, with 1 Pd at 2.53 Å and 7 Mo at 2.65 to 2.69 Å from its middle.", "nearest_atoms_Å": ["Pd -0.73 -0.73 0.73", "Mo 2.23 -0.81 0.81", "Mo -0.81 2.23 0.81", "Mo -0.81 -0.81 -2.23", "Mo 2.27 2.27 -2.27", "Mo 2.28 -0.84 -2.28", "Mo 2.28 2.28 0.84", "Mo -0.84 2.28 -2.28", "Mo -2.42 0.76 -0.76", "Mo 0.76 0.76 2.42", "Mo 0.76 -2.42 -0.76", "Mo -2.40 -2.40 -0.75", "Mo 0.75 -2.40 2.40", "Mo -2.40 0.75 2.40", "Mo -2.40 -2.40 2.40"]}, "Bader_charges_and_volumes_in_PBEsol": "Pd -0.78 e and 17.9 Å³", "elastic_dipole_eV": {"PBEsol": [-12.3, -12.3, -12.3, 1.0, 1.0, -1.0], "r²SCAN": [-11.4, -11.4, -11.4, 0.9, 0.9, -0.9], "RPBE": [-10.0, -10.0, -10.0, 1.0, 1.0, -1.0]}, "relaxation_volume_Å3": {"PBEsol": -7.0, "r²SCAN": -6.7, "RPBE": -6.4}}, "saddle": {"structure_in_PBEsol": {"point_group_within_0.04_Å": "m", "in_words": "One Pd has 3 Mo at 2.64 to 2.66 Å and 6 Mo at 2.85 to 2.91 Å, and lies 0.51 Å from a site of Mo, which in the perfect crystal has 8 neighbours at a mean 2.71 Å. A site of Mo, which in the perfect crystal has 8 neighbours at a mean 2.71 Å, is empty, with 1 Mo at 1.74 Å, 1 Pd at 2.21 Å and 6 Mo at 2.65 to 2.72 Å from its middle. The host's other largest moves are Mo by 0.98 Å.", "nearest_atoms_Å": ["Pd -0.63 -0.63 0.66", "Mo 1.61 1.61 0.38", "Mo 0.62 0.62 2.62", "Mo 2.17 -0.91 -2.17", "Mo -0.91 2.17 -2.17", "Mo -2.54 0.66 -0.67", "Mo 0.66 -2.54 -0.67", "Mo -0.91 -0.91 -2.18", "Mo 2.19 -0.94 0.93", "Mo -0.94 2.19 0.93", "Mo 2.20 2.20 -2.22", "Mo 0.62 -2.50 2.48", "Mo -2.50 0.62 2.48", "Mo -2.48 -2.48 -0.63"]}, "Bader_charges_and_volumes_in_PBEsol": "Pd -0.72 e and 17.6 Å³", "elastic_dipole_eV": {"PBEsol": [-12.0, -12.0, -12.0, -1.4, -1.4, -3.7], "r²SCAN": [-10.8, -10.8, -10.8, -1.6, -1.6, -3.5], "RPBE": [-9.2, -9.2, -9.2, -1.3, -1.3, -3.3]}, "relaxation_volume_Å3": {"PBEsol": -6.9, "r²SCAN": -6.3, "RPBE": -5.9}}, "hop": {"largest_moves_between_its_ends": "Mo by (-1.5, -1.5, -1.6) Å", "barrier_eV": {"PBEsol": 1.29, "r²SCAN": 1.44, "RPBE": 1.23}, "migration_dipole_eV": {"PBEsol": [0.3, 0.3, 0.3, -1.4, -1.4, -3.7], "r²SCAN": [0.6, 0.6, 0.7, -1.6, -1.6, -3.5], "RPBE": [0.7, 0.7, 0.8, -1.3, -1.3, -3.3]}, "migration_volume_Å3": {"PBEsol": 0.2, "r²SCAN": 0.4, "RPBE": 0.5}, "slopes_of_the_barrier": {"meV_per_%_of_biaxial_strain": {"(1 1 0)": {"PBEsol": -73, "r²SCAN": -73, "RPBE": -70}, "(1 -1 0)": {"PBEsol": 67, "r²SCAN": 58, "RPBE": 53}, "(1 0 -1), (0 1 -1)": {"PBEsol": 24, "r²SCAN": 23, "RPBE": 16}, "(1 0 1), (0 1 1)": {"PBEsol": -31, "r²SCAN": -37, "RPBE": -33}}, "meV_per_%_of_strain_under_uniaxial_stress": {"[1 0 0], [0 1 0], [0 0 1]": {"PBEsol": -1, "r²SCAN": -3, "RPBE": -4}}}, "classical_rates_with_an_assumed_prefactor_of_1e13_per_s": {"at_400_°C": {"log10_of_hops_per_s": {"PBEsol": 3.3, "r²SCAN": 2.2, "RPBE": 3.8}, "factor_at_1_GPa_of_pressure": {"PBEsol": 0.98, "r²SCAN": 0.96, "RPBE": 0.95}, "range_of_the_methods_in_decades": 1.6}}}, "agreement_of_the_methods": "Each of the defect's volumes and slopes has 3 methods. Of the 6 that aren't close to zero, they agree on every sign, and their range is a median 15% of the largest size.", "series_in_PBEsol": {"hydrostatic_pressure": {"volume_change_%": [-1.5, 0.0, 1.5], "pressure_GPa": [4.34, 0.0, -4.06], "lowest_form": {"mean_distance_from_Pd_to_its_10_nearest_Mo_Å": [2.809, 2.825, 2.842], "mean_distance_from_an_empty_site_of_Mo_to_its_neighbours_Å": [2.635, 2.653, 2.671]}, "saddle": {"mean_distance_from_Pd_to_its_9_nearest_Mo_Å": [2.786, 2.801, 2.817], "mean_distance_from_an_empty_site_of_Mo_to_its_neighbours_Å": [2.495, 2.509, 2.524]}, "barrier_eV": [1.294, 1.291, 1.285]}, "biaxial_strain_on_(1 1 0)_unless_another_is_named": {"strain_%": [-2.0, -1.0, 0.0, 1.0, 2.0], "stress_GPa": [-10.17, -4.84, 0.0, 4.36, 8.28], "volume_change_per_unit_strain": 1.09, "lowest_form": {"plane": ["(1 -1 0)", "(1 -1 0)", null, "(1 1 0)", "(1 1 0)"], "mean_distance_from_Pd_to_its_10_nearest_Mo_Å": [2.803, 2.814, 2.825, 2.839, 2.852], "mean_distance_from_an_empty_site_of_Mo_to_its_neighbours_Å": [2.623, 2.638, 2.653, 2.665, 2.676]}, "saddle": {"plane": ["(1 -1 0)", "(1 -1 0)", null, "(1 1 0)", "(1 1 0)"], "mean_distance_from_Pd_to_its_9_nearest_Mo_Å": [2.787, 2.794, 2.801, 2.818, 2.834], "mean_distance_from_an_empty_site_of_Mo_to_its_neighbours_Å": [2.486, 2.497, 2.509, 2.518, 2.527]}, "barrier_eV": [1.17, 1.237, 1.291, 1.229, 1.156]}, "uniaxial_stress_along_[1 0 0]_unless_another_is_named": {"strain_%": [-1.0, 0.0, 1.0], "stress_GPa": [-4.2, 0.0, 4.0], "volume_change_per_unit_strain": 0.49, "lowest_form": {"mean_distance_from_Pd_to_its_10_nearest_Mo_Å": [2.82, 2.825, 2.831], "mean_distance_from_an_empty_site_of_Mo_to_its_neighbours_Å": [2.647, 2.653, 2.659]}, "saddle": {"direction": ["[0 0 1]", null, "[1 0 0]"], "mean_distance_from_Pd_to_its_9_nearest_Mo_Å": [2.796, 2.801, 2.806], "mean_distance_from_an_empty_site_of_Mo_to_its_neighbours_Å": [2.504, 2.509, 2.514]}, "barrier_eV": [1.284, 1.291, 1.282]}}, "run_times": ["PBEsol relaxation and search for lower states of the perfect supercell, in the DFT code (128 atoms): 115 s on 32 vCPUs (AMD EPYC).", "PBEsol relaxation and search for lower states, in the DFT code (127 atoms): 638 s on 32 vCPUs (AMD EPYC).", "PBEsol relaxations and searches for lower states under strain of the perfect supercell, in the DFT code, 5 runs (128 atoms): 146 to 1,206 s each on 32 vCPUs (AMD EPYC).", "PBEsol relaxations and searches for lower states under strain, in the DFT code, 3 runs (127 atoms): 1,398 to 3,395 s each on 32 vCPUs (AMD EPYC, Intel Xeon).", "PBEsol saddle search, in the DFT code (127 atoms): 976 s on 32 vCPUs (Intel Xeon).", "PBEsol saddle search and search for lower states, in the DFT code (127 atoms): 1,854 s on 32 vCPUs (Intel Xeon).", "PBEsol saddle searches and searches for lower states under strain, in the DFT code, 3 runs (127 atoms): 1,828 to 10,402 s each on 32 vCPUs (AMD EPYC, Intel Xeon).", "PBEsol saddle searches and searches for lower states under strain, in the DFT code, in which at least one calculation stopped for want of memory (127 atoms): 1,814 s on 32 vCPUs (Intel Xeon).", "r²SCAN relaxation and search for lower states of the perfect supercell, in the DFT code (128 atoms): 70 s on 32 vCPUs (AMD EPYC).", "r²SCAN relaxation and search for lower states, in the DFT code (127 atoms): 594 s on 32 vCPUs (AMD EPYC).", "r²SCAN saddle search and search for lower states, in the DFT code (127 atoms): 1,702 s on 32 vCPUs (Intel Xeon).", "RPBE relaxation and search for lower states of the perfect supercell, in the DFT code (128 atoms): 49 s on 32 vCPUs (AMD EPYC).", "RPBE relaxation and search for lower states, in the DFT code (127 atoms): 455 s on 32 vCPUs (Intel Xeon).", "RPBE saddle search and search for lower states, in the DFT code (127 atoms): 799 s on 32 vCPUs (Intel Xeon)."]}